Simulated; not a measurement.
{"formula": "Hf3Mn2Al", "space_group": "P4/mmm", "property": "orbital make-up of the electronic states", "method": {"name": "r²SCAN, with Löwdin's projections of the states", "program": "our DFT code", "known_error": "In our tests on 61 crystals, our DFT code and VASP agreed within 0.05 eV on a centre and 1 point on a share nine times in ten, but another choice of orbitals often changes a share by 10 to 60% of itself, and typically moves a centre by 0.1 eV, or by 0.3 for an early metal's d and 0.7 for a metal's p."}, "notes": ["Our DFT code projects the states on free atoms' orbitals, made orthogonal by Löwdin's method, and our own script averages over energy, so counts and shares are approximate.", "A shell's centre is the mean energy of the middle 80% of its filled states, over all its element's atoms, and its marks are the means around their 10% and 90% points. Its count includes its share of the bonds, so a formally empty shell has one too.", "Energies are from the Fermi level, and states are counted down to −12 eV, or −17 for Hf 5d and Al 3p. A shell may have gaps between its marks, so its centre is a mean and needn't be a level. Weight in a distant band can pull a mark far out, and the centre too.", "Densities of states are of both spins, and are converged to about 5%, except beside narrow peaks and in dips. Those at the Fermi level are averaged over about 0.1 eV, so beside a steep edge they take in its tail.", "The rest of the states lies in shells that aren't named, such as most elements' outer s, or in no orbital, as between the atoms. Most metals' empty p shells aren't projected on, so their neighbours' counts and shares take in part of that weight.", "These states are calculated without spin–orbit coupling, which would split Hf 5d."], "structure": {"cell": {"a": 3.216, "c": 9.663}, "sites": [["Hf", "1a", 0, 0, 0], ["Hf", "2g", 0, 0, 0.3131], ["Mn", "2h", 0.5, 0.5, 0.1697], ["Al", "1d", 0.5, 0.5, 0.5]], "relaxed_in": "r²SCAN", "starting_structure": "a calculated one from the Alexandria database"}, "values": {"filled_shells": {"Hf 5d": {"electrons_per_atom": 3.1, "centre_eV": -1.99, "lower_mark_eV": -4.1, "upper_mark_eV": -0.6}, "Mn 3d": {"electrons_per_atom": 6.0, "centre_eV": -1.11, "lower_mark_eV": -2.5, "upper_mark_eV": -0.4}, "Al 3p": {"electrons_per_atom": 2.4, "centre_eV": -2.75, "lower_mark_eV": -6.1, "upper_mark_eV": -0.6}}, "states_at_the_fermi_level_per_eV_per_atom": 0.51, "mean_states_per_eV_per_atom_in_ranges_from_the_fermi_level": {"−1.5 to 0 eV": 1.54, "−0.3 to 0 eV": 0.76, "0 to 0.3 eV": 0.36, "0 to 1.5 eV": 0.46}, "shares_at_the_fermi_level_percent": {"Mn 3d": 52, "Hf 5d": 28, "Al 3p": 8, "the rest": 11}, "states_at_the_fermi_level_per_eV_per_atom_of_its_element": {"Hf 5d": 0.29, "Mn 3d": 0.8, "Al 3p": 0.25}}, "ground_state": {"method": "r²SCAN", "program": "our DFT code", "energy_above_hull_meV_per_atom": 114, "magnetic_order": "none"}, "notes_on_the_results": {"notes": ["Within 1.5 eV of the Fermi level the density of states, per eV and atom and averaged over about 0.1 eV, is highest (2.33) at −0.85 eV. It stays above half of that from −1.58 to −0.28 eV, which reaches beyond those 1.5 eV. Within 1.5 eV of the Fermi level it is lowest (0.074) at +0.60 eV."]}, "run_times": {"this_property": ["Our DFT code, r²SCAN single point with density of states (6 atoms, 484 k-points, 2,800-point k-mesh for the density of states): 58 s on 4 vCPUs (Intel Xeon)."]}}